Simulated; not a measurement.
{"formula": "FeIn2Te4", "space_group": "I-42m", "property": "magnetic ordering temperature, exchange couplings and magnons", "method": {"name": "r²SCAN+rVV10 fit to collinear orders' energies, with a classical Monte Carlo", "program": "The DFT code and UppASD 6.0.2", "known_error": "On insulators in our tests, it came within a quarter of the measured ordering temperature for 8 of 17, and was mostly too high."}, "notes": ["These values belong to the calculated collinear order, which may well not be the real one, and another order would have others.", "The couplings are from the energies of collinear orders, with the relaxed crystal held. 12 runs were made, in cells of up to 28 atoms. The k-meshes have 24 to 75 points.", "The model leaves out anisotropy, which can hold a collinear order against a small gain.", "The Curie–Weiss temperature is much rougher than an ordering temperature, and can have the wrong sign where couplings compete.", "A coupling's neighbours are the number of such pairs that an atom of its first site has, on average.", "With the same couplings, quantum spins S would have mean-field and Curie–Weiss temperatures (S + 1)/S times as large as these classical ones.", "For Cr, Mn, Fe and Ni, r²SCAN's couplings are about 1.2 to 2.2 times too strong (judging by Alaei et al., arXiv:2504.15764). Classical spins order too low, which partly hides that in the temperature.", "The values leave out spin–orbit coupling.", "The remaining notes are on the crystal's structure and ground state.", "Without a U, the gap in r²SCAN+rVV10 of a compound with moments on an open d shell can be several times too narrow.", "r²SCAN+rVV10 can choose the wrong magnetic order, or give one to a crystal that really has none."], "caution": "Some of these results are doubtful; see the notes after them.", "values": {"neel_temperature_K": null, "mean_field_temperature_K": null, "curie_weiss_temperature_K": -110, "model_keeps_the_order": false, "magnon_bandwidth_meV": null, "mean_spins_with_what_they_induce_μB": {"Fe": 4.0}, "chief_couplings": [{"pair": "Fe–Fe", "distance_Å": 6.18, "neighbours": 4, "spins": "half opposed", "J_meV": -0.26}, {"pair": "Fe–Fe", "distance_Å": 7.56, "neighbours": 8, "spins": "half opposed", "J_meV": -1.86}, {"pair": "Fe–Fe", "distance_Å": 8.75, "neighbours": 4, "spins": "opposed", "J_meV": -3.16}]}, "structure": {"cell": {"a": 6.184, "c": 12.342}, "sites": [["Fe", "2a", 0, 0, 0], ["In", "4d", 0, 0.5, 0.25], ["Te", "8i", 0.2398, 0.2398, 0.3924]], "relaxed_in": "r²SCAN+rVV10", "starting_structure": "a calculated one from the Alexandria database"}, "ground_state": {"method": "r²SCAN+rVV10", "program": "dft", "energy_above_hull_meV_per_atom": 28, "magnetic_order": "antiferromagnetic"}, "notes_on_the_results": {"notes": ["They are fitted to E = −Σ J e·e over pairs of unit vectors, so a positive J favours parallel spins. There are 3 couplings, out to 8.7 Å, which take in those of longer bonds. The fit misses the energies by 0.21 meV per spin, where those energies span 21 meV per spin. So large a misfit could hide weak couplings that matter, so the results are rough.", "All of one atom's couplings add up to: Fe +12.6 meV. In such a sum each counts as positive where it favours this order. In the model, parallel spins lie 21 meV per spin above this order, with the structure held.", "Cooled in UppASD, the model ends in a spiral or canted state, 1.1 meV per spin below this order. That gain is 14.3% of the cooled state's energy. In that state the Fe–Fe pairs at 7.56 Å that are parallel in this order have a mean cosine of −0.31, and the Fe–Fe pairs at 7.56 Å that are opposed in this order have a mean cosine of −0.28.", "In a classical Monte Carlo (UppASD) the cooled state orders at 33 K, against 56 K in mean field. Since that state isn't the collinear order that was calculated, neither of its temperatures is given as a value. The order's stiffness depends on distant couplings, which stand in for all longer ones, so the Monte Carlo's figure is rough."]}, "run_times": {"this_property": ["r²SCAN+rVV10 single point, 12 runs (spin-polarised): from 11 s (14 atoms, 75 k-points) to 35 s (28 atoms, 24 k-points) on 16 vCPUs (AMD EPYC), summing to 4.2 min.", "UppASD, classical Heisenberg Monte Carlo temperature scan with the model's ground state (2 spins and 16 couplings per cell, supercells of some thousands of spins): 24 s on 16 vCPUs (AMD EPYC).", "Together these used 74 vCPU-minutes."]}}